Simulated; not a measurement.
{"formula": "Pd2AuGa", "space_group": "P4/mmm", "property": "Mössbauer parameters", "of": {"nucleus": "197Au"}, "method": {"name": "r²SCAN", "program": "dft", "known_error": "Those of linear gold(I) were 11 to 38% too small, and those of square-planar gold(III) up to 1.9 mm/s off, most of all where the measured one is near zero."}, "notes": ["Spin–orbit coupling is left out, which can move the gradients at and beside Au. In our tests it moved some heavy elements' by next to nothing, and Bi's in Bi₂Se₃ by over half."], "structure": {"cell": {"a": 4.019, "c": 3.799}, "sites": [["Pd", "2e", 0, 0.5, 0.5], ["Au", "1a", 0, 0, 0], ["Ga", "1c", 0.5, 0.5, 0]], "relaxed_in": "r²SCAN", "starting_structure": "a calculated one from the Alexandria database"}, "values": {"sites": {"Au": {"isomer_shift_mm_per_s": null, "quadrupole_splitting_mm_per_s": -1.85, "Vzz_1e21_V_per_m2": -17.4, "asymmetry": 0, "Vzz_axis": "along c"}}}, "ground_state": {"method": "r²SCAN", "program": "dft", "energy_above_hull_meV_per_atom": 50, "magnetic_order": "none"}, "notes_on_the_results": {"notes": ["The parameters are for atoms at rest. Velocities are for the γ ray of 77.3 keV. The splitting has the sign of eQVzz, for the ground level's tabulated quadrupole moment Q of +547 mb (Stone, IAEA, INDC(NDS)-0833, 2021).", "At Au the isomer shift comes out as +1.26 mm/s.", "By Löwdin's projections in the DFT code, Au's d orbitals hold 9.65 electrons, and dxy + dx²−y² − (dxz + dyz)/2 − dz² is −0.03, with z along the axis of Vzz. These counts move charge from anions to cations, so they compare only between sites with like neighbours, and to about 0.03 electron. A positive imbalance makes Vzz more positive, but uneven p orbitals, which aren't counted, often outweigh it.", "The isomer shift is against a source in Pt, from the density at the nucleus by a straight line that is fitted to the measured shifts of 12 sites. It misses those by nearly a fifth of their range, so the shift isn't given as a value."]}, "run_times": {"this_property": ["r²SCAN single point with electric field gradients (4 atoms, 15,680 k-points): 2.0 min on 4 vCPUs (Intel Xeon).", "r²SCAN single point with electric field gradients on a coarser k-mesh as a check (4 atoms, 6,000 k-points): 63 s on 4 vCPUs (Intel Xeon).", "r²SCAN single point (4 atoms, 3,528 k-points): 13 s on 4 vCPUs (AMD EPYC).", "Together these used 13 vCPU-minutes."]}}